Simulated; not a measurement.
{"formula": "Bi4Se3S3", "space_group": "Pmc2_1", "property": "point defect", "of": {"defect": "Mn on Bi's site", "site": ["Bi", "2b", 0.5, 0.4215, 0.9702]}, "method": {"name": "r²SCAN+rVV10 supercell at one k-point, searched from several starting structures in PBEsol, corrected for its size, and set against HSE06's band edges", "program": "VASP 6.6.1, with our DFT code for the band edges and the permittivity, and pydefect 0.10.1 for the correction", "known_error": "Twenty-nine levels of Ti to Cu, nearly all in tetrahedral semiconductors, were 0.2 eV from measured ones on average, but both in gaps of over 3.5 eV were 0.8 too high; formation energies were 0.5 eV off for Schottky and Frenkel pairs, nearly all in halides, and a like calculation of neutral oxygen vacancies was 0.8 eV off."}, "notes": ["Where Mn has a partly filled d or f shell, its levels are less sure, since r²SCAN misplaces such a shell.", "Only the nearest neighbours are listed, so longer bonds may be left out.", "The remaining notes are on the crystal's structure and ground state.", "Without spin–orbit coupling, the gap in r²SCAN+rVV10 of a compound of Pb, Bi or Po can be far wider than the real one, as it is in PbTe and Bi₂Te₃.", "With spin–orbit coupling a gap in r²SCAN+rVV10 is usually too narrow, so it needn't be nearer the real one than the gap without."], "caution": "Some of these results are doubtful; see the notes after them.", "structure": {"cell": {"a": 4.062, "b": 11.312, "c": 11.572}, "sites": [["Bi", "2a", 0, 0.0877, 0], ["Bi", "2a", 0, 0.2911, 0.3265], ["Bi", "2b", 0.5, 0.2114, 0.6505], ["Bi", "2b", 0.5, 0.4215, 0.9702], ["Se", "2a", 0, 0.0469, 0.7099], ["Se", "2a", 0, 0.3846, 0.5433], ["Se", "2b", 0.5, 0.1177, 0.4337], ["S", "2a", 0, 0.3075, 0.8651], ["S", "2b", 0.5, 0.1991, 0.1063], ["S", "2b", 0.5, 0.4456, 0.2738]], "relaxed_in": "r²SCAN+rVV10", "starting_structure": "a calculated one from the Materials Project"}, "values": {"host_band_gap_eV": 1.68, "stable_charges": null, "transition_levels": [{"charges": "+3/+2", "above_valence_band_eV": null, "below_conduction_band_eV": null}], "formation_energy_with_fermi_level_at_valence_band_top_eV": {"+3": -0.42, "+2": null}, "formation_energy_with_fermi_level_in_mid_gap_eV": null, "growth_for_these_energies": {"favours_the_defect": "most", "chemical_potentials_from_elements_at_0_K_eV": {"Mn": -2.02, "Bi": -0.85}, "in_equilibrium_with": ["the phases into which the crystal would decompose, in its place", "solid Bi₂S₃ from the Materials Project", "solid MnS₂ (structure by analogy)", "solid Bi₂MnS₄ (structure by analogy)"]}, "unpaired_electrons": {"+3": 3}}, "ground_state": {"method": "r²SCAN+rVV10", "program": "our DFT code", "energy_above_hull_meV_per_atom": 11, "magnetic_order": "none"}, "notes_on_the_results": {"notes": ["Charges from +4 to −2 were calculated, in a supercell of 60 atoms whose images lie 11.3 Å apart. There, at one mean-value k-point, away from Γ, VASP relaxed 50 defect structures with PBEsol, and then, with r²SCAN+rVV10, the best at each charge that the defect held. A relaxation stops, often at its first step in the second functional, once it is predicted to gain under 4 meV more in the first or 8 meV in the second, and that gain is counted. One that runs out of steps may have up to 50 meV left. The size correction (after Kumagai and Oba) uses a static permittivity of 20 to 107 by axis. Of three sites it is on the one that is lowest in PBEsol at a charge of +4. Its other charges were started only there, and on another site its levels may differ. Of the four sites that Bi has, only three were calculated.", "Aligned by the mean electrostatic potential, HSE06's valence-band top lies 0.23 eV below r²SCAN+rVV10's, and its conduction-band bottom 0.08 eV above r²SCAN+rVV10's, whose gap is 1.38 eV with the supercell's settings. These values leave out spin–orbit coupling, which narrows the ground state's gap by 0.51 eV. Unless it is said below, a deep level stays put while those edges move, so its depth changes by that edge's shift.", "The level (+3/+2) isn't given: a further electron may well be held like the one before it, but this method can't show how deeply. Whatever that state's energy, the charges +3 and +1 cross 0.51 eV above the valence-band top and 1.17 eV below the conduction-band bottom.", "At a charge of +3, with three unpaired electrons and 85% of the atoms' spin on one Mn, it has 3 S at 2.25 to 2.31 Å and 2 Se at 2.48 to 2.59 Å, where Bi had 4 S at 2.70 to 2.97 Å and 2 Se at 3.11 Å (of which 1 S is now 3.74 Å away), and lies 0.6 Å off the site, and one S atom has moved 2.4 Å off its site, and two S have formed a bond of 2.05 Å. At a charge of 0, with four unpaired electrons and 90% of the atoms' spin on one Mn, it has 4 S at 2.35 to 2.45 Å and 1 Se at 2.74 Å, where Bi had 4 S at 2.70 to 2.97 Å and 2 Se at 3.11 Å (of which 1 Se is now 3.57 Å away), and lies 0.5 Å off the site. At a charge of −1, with five unpaired electrons and 96% of the atoms' spin on one Mn, it has 4 S at 2.53 to 2.63 Å, where Bi had 4 S at 2.70 to 2.97 Å and 2 Se at 3.11 Å (of which 2 Se are now 3.34 Å away), and lies 0.4 Å off the site.", "These energies put the crystal 11 meV per atom above its competing phases of other formulas, which is within the functional's error, so it is taken as level with them, which narrows the chemical potentials' range or fixes them.", "The following capture's numbers are only for information, and aren't settled, since the energy of one of its two charges isn't. At a charge of 0 the defect can capture an electron from the conduction-band bottom, which frees 1.04 eV. The atoms then move, by 9.2 amu^½ Å in mass-weighted distance, and give 0.59 eV to phonons, so the emission peaks at 0.44 eV. Of that relaxation, 0.11 eV is the correction for the cell's size, mostly for the ions' polarisation beyond it. The motion and its forces are only those within the cell. By the forces that set off that motion, the phonons' mean energy is 26 meV, and so the Huang–Rhys factor is 23. That makes the band 0.29 eV wide at half its height in the cold, and 0.43 eV at 300 K. The two states' parabolas cross 0.08 eV up, which is the classical barrier to capture without light. Any error in HSE06's gap passes into these energies.", "These further numbers aren't settled. A state at a charge of +4 isn't counted, since some of the charge is in a band. If it is counted, then by r²SCAN+rVV10's own states, at +4, +3, +2, +1, 0, −1 and −2, (+4/+3) lies 0.00 eV above the valence-band top, (+3/0) lies 0.47 eV above the valence-band top and (+3/+2) lies 0.61 eV inside the conduction band. A carrier in a wide orbital is counted from its band edge there, and moves with it from r²SCAN to HSE06. The energy of so spread a hole depends on the cell. At its one k-point, the perfect crystal's highest filled level lies 0.11 eV below the valence-band top.", "Whether a charge more negative than +2 is stable isn't known, since that turns on an energy that this method can't give.", "These numbers aren't settled, and are only for information. The charges that came out stable are +3, 0 and −1. With the Fermi level at the valence-band top, the formation energy came out at 1.25 eV or less at a charge of +2, 0.60 eV at +1, 0.98 eV at 0, 1.63 eV at −1 and 3.59 eV at −2. A bound isn't a run's energy, but that of the next charge with a weakly bound carrier added. Counted from the valence-band top, the runs put the level (+3/0) at 0.47 eV and the level (0/−1) at 0.64 eV. In mid-gap the formation energy came out at 0.79 eV.", "Elemental Mn is taken as antiferromagnetic, body-centred cubic δ-Mn. That came out below α-Mn, the real form at room temperature, in the collinear magnetic orders that we calculated. With the Fermi level less than 0.14 eV above the valence-band top its energy is below zero, so it would form until it had pushed the Fermi level back."]}, "run_times": {"this_property": ["Our DFT code, r²SCAN single point, 2 runs (20 atoms): 25 s (20 k-points) and 49 s (84 k-points) on 4 vCPUs (AMD EPYC).", "Our DFT code, r²SCAN single point with band energies, 2 runs (20 atoms, 20 k-points): 19 s (bands at 18 k-points) and 28 s (bands at 59 k-points) on 16 vCPUs (AMD EPYC).", "Our DFT code, r²SCAN single point with band energies, 2 runs (20 atoms): 31 s (20 k-points, bands at 7 k-points) and 41 s (63 k-points, bands at 4 k-points) on 4 vCPUs (AMD EPYC).", "Our DFT code, HSE06 single point with band energies (20 atoms, 32 k-points, bands at 3 k-points): 3.5 min on 32 vCPUs (AMD EPYC).", "Our DFT code, r²SCAN DFPT Γ-point phonons, permittivity and Born charges with their ground state (20 atoms, 40 k-points, further k-points of its own for the field's response): 5.7 min on 16 vCPUs (AMD EPYC).", "pydefect, finite-size charge corrections, 50 runs: 2 to 3 s each on 4 vCPUs, summing to 1.9 min.", "Its runs, timed or not, include those on the perfect crystal, and any on an element, but not those behind its hull of competing phases."]}}